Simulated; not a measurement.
{"material": "amorphous C₄₈N₂₂Si₁₆H₁₄ at 2.307 g/cm³", "nominal_atomic_percent": {"C": 48.0, "H": 14.0, "N": 22.0, "Si": 16.0}, "how_its_cells_were_made": "Learned potentials (NEPs) cooled 6 melts of about 111 atoms (starting temperature 4000 K) at 8.8 to 35 K/ps, at the stated density. Of several coolings of each, the amorphous one of lowest energy was annealed by the learned potential PET-MAD. The amorphous ones were 5 from NEP89. VASP, in r²SCAN+rVV10 without spin, then relaxed each glass's atoms at 0 K. Springs hindered gas molecules from forming while it was hot. The density is an input. So fast a quench leaves far more dangling bonds than a real film has, and the composition may really crystallise or unmix.", "remarks": ["Some of these results are doubtful; see the notes after them."], "cell": "Number 1 of 5. One cell's values scatter about the glass's.", "atoms_in_the_cell": {"C": 53, "H": 16, "N": 24, "Si": 18}, "structure": {"method": "A learned potential's quench, last relaxed in r²SCAN+rVV10 by our DFT code.", "cubic_cell_side_angstrom": 10.246, "positions_angstrom": {"C": [[6.73, 3.37, 2.1], [1.26, 5.45, 9.57], [5.98, 1.0, 2.08], [7.28, 4.39, 7.82], [6.48, 0.55, 9.9], [5.54, 0.59, 0.76], [0.86, 7.67, 8.71], [7.0, 2.08, 1.82], [4.3, 0.22, 0.36], [2.13, 3.13, 5.66], [0.24, 8.82, 8.33], [7.85, 0.88, 10.08], [10.01, 1.26, 9.21], [6.24, 7.65, 6.81], [2.48, 8.57, 7.22], [0.93, 3.13, 10.09], [9.34, 9.5, 5.61], [7.03, 6.57, 7.31], [3.74, 8.56, 6.55], [0.6, 1.49, 8.05], [2.64, 5.45, 9.26], [8.43, 6.32, 7.03], [0.28, 7.6, 5.76], [8.92, 0.38, 9.27], [8.45, 8.54, 6.27], [0.42, 6.55, 9.45], [8.64, 4.82, 7.25], [5.11, 5.48, 8.44], [8.32, 7.04, 0.05], [9.44, 6.13, 10.04], [4.55, 7.76, 0.21], [0.53, 9.09, 5.77], [9.46, 2.04, 1.22], [4.13, 7.01, 1.15], [9.2, 7.32, 6.42], [4.76, 7.58, 6.99], [3.03, 0.29, 0.98], [0.47, 4.4, 10.13], [8.36, 8.39, 9.69], [1.25, 0.65, 7.24], [1.13, 9.44, 7.19], [2.16, 7.55, 8.11], [6.44, 5.49, 8.06], [5.73, 0.27, 8.78], [4.47, 9.89, 9.24], [8.14, 1.65, 0.98], [0.0, 2.06, 0.07], [3.01, 6.51, 8.37], [7.1, 8.74, 6.4], [4.33, 6.5, 7.86], [4.98, 8.49, 9.48], [0.98, 6.86, 4.86], [9.19, 9.21, 8.95]], "H": [[7.47, 4.1, 1.77], [7.36, 6.54, 10.09], [4.71, 3.49, 5.8], [7.13, 7.7, 2.71], [7.53, 8.94, 10.12], [0.79, 2.54, 7.85], [7.91, 9.96, 3.47], [5.14, 1.41, 2.62], [1.91, 1.1, 6.52], [2.34, 9.7, 0.83], [1.89, 2.93, 9.64], [8.3, 7.18, 1.14], [9.17, 9.22, 4.54], [9.47, 4.58, 7.91], [5.86, 8.15, 8.96], [3.62, 9.99, 8.58]], "N": [[5.81, 0.73, 7.48], [0.59, 5.59, 4.61], [2.6, 1.29, 1.64], [7.59, 1.46, 5.44], [6.25, 8.22, 2.73], [3.63, 8.06, 3.74], [5.49, 10.1, 4.65], [1.83, 6.11, 2.33], [4.24, 2.7, 8.88], [1.62, 3.83, 6.43], [2.85, 0.48, 4.62], [1.54, 3.35, 2.65], [5.31, 5.71, 3.37], [9.55, 4.04, 3.27], [1.15, 9.01, 2.92], [4.63, 2.49, 6.01], [6.8, 3.2, 7.46], [9.44, 4.87, 0.2], [6.38, 4.04, 4.77], [8.14, 6.29, 4.15], [0.08, 1.29, 4.05], [3.68, 4.14, 1.01], [8.79, 4.06, 5.97], [4.05, 2.93, 3.46]], "Si": [[4.84, 7.27, 2.81], [6.67, 5.68, 4.37], [9.18, 0.99, 5.23], [1.93, 7.62, 3.38], [2.9, 5.7, 1.03], [1.24, 10.09, 4.16], [3.94, 9.37, 4.86], [3.44, 2.09, 4.84], [9.2, 5.03, 4.59], [6.46, 9.84, 3.22], [5.2, 2.35, 7.61], [7.37, 3.12, 5.79], [3.04, 2.87, 2.03], [5.42, 3.93, 3.28], [4.03, 4.2, 9.47], [0.0, 2.56, 2.81], [6.46, 0.17, 6.02], [0.91, 4.85, 3.1]]}}, "density": {"method": "It's an input.", "g_per_cm3": 2.31}, "pressure": {"method": "The static pressure at that density, in r²SCAN+rVV10 by our DFT code.", "known_error": "It was within 1.5 GPa of VASP's in 19 films. It depends on the quench, and isn't a prediction of a deposited film's stress.", "gpa": 3.9}, "thermal_conductivity": {"method": "Calculated by the harmonic theory of Allen and Feldman, in r²SCAN+rVV10 without spin, by our plane-wave PAW DFT code. That relaxed the cell's atoms again at its volume, to 0.003 eV/Å, and found its force constants by perturbation theory, at 500 eV and the k-point (¼, ¼, ¼). They were interpolated to 4×4×4 wavevectors. The long-ranged forces of the Born charges are left out in this cell, and the levels there are smeared by 0.05 eV. A mode's diffusivity sums its couplings to the others by the heat flux, and we gave that sum's delta function a Gaussian's standard deviation of 2.3 meV, which is four spacings of the lower half of the modes. The modes have Bose–Einstein statistics, and the structure is frozen at every temperature. Anharmonicity, the long free paths of sound waves, any electrons' heat and a film's interfaces are left out.", "known_error": "It failed its check, and can read far too low. For 17 films of silicon nitride, silicon and carbon at room temperature, it gave a median 0.7 of the measured value, and 0.4 to 1.0 for eight in ten. It told them apart no better than one constant does. Hydrogenated silicon came out at a third of the measured value, and a bulk diamond-like carbon at under a tenth. Three carbon films read 0.8 to 1.5 at room temperature, and 0.4 to 0.9 at 100 K.", "at_300_k_w_per_m_k": 0.992, "along_x_y_and_z_at_300_k_w_per_m_k": [1.05, 1.13, 0.791], "by_temperature_w_per_m_k": {"100 K": 0.373, "150 K": 0.586, "200 K": 0.757, "250 K": 0.89, "300 K": 0.992, "400 K": 1.13, "500 K": 1.22, "600 K": 1.28}, "notes_on_the_results": {"cautions": ["Its response to a field was very uneven, or off by over 10% by the program's estimate, so it was run again without the field."]}}, "notes_on_the_results": {"remarks": ["1 of the 6 melts ended with crystallites or stacked layers, and is left out."]}, "run_times": ["r²SCAN+rVV10 relaxation, perturbation theory with a field and Allen–Feldman sums in our DFT code (111 atoms): 560 s on 16 vCPUs (AMD EPYC).", "r²SCAN+rVV10 relaxation, perturbation theory and Allen–Feldman sums in our DFT code (111 atoms): 529 s on 16 vCPUs (AMD EPYC)."]}